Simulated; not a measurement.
{"formula": "Y2MgCoO6", "space_group": "P2_1/c", "property": "Bader charges", "method": {"name": "r²SCAN+U (U = 2.3 eV on Co), with Bader's analysis of the density", "program": "our DFT code", "known_error": "In our tests on over 100 crystals, our DFT code's and VASP's mean charges of an element differed by 0.01 e in the median, and by about 0.3 e at most, in perchlorates, where our DFT code's match a calculation with all the electrons."}, "notes": ["A Bader charge is not an oxidation state: in a salt it's usually smaller, and in an alloy it also counts how the atoms share the space.", "Our own script averages the atoms' charges, and gives any maximum of the density on a bond between two like atoms of a non-metal or metalloid to those atoms.", "The remaining notes are on the crystal's structure and ground state.", "In our tests on oxides, the gap in r²SCAN with a U missed measured ones by 0.5 eV on average, and was about as often too wide as too narrow.", "r²SCAN+U can choose the wrong magnetic order, or give one to a crystal that really has none."], "structure": {"cell": {"a": 5.219, "b": 5.494, "c": 9.104, "beta": 124.88}, "sites": [["Y", "4e", 0.2659, 0.0667, 0.7488], ["Mg", "2a", 0, 0, 0], ["Co", "2d", 0.5, 0, 0.5], ["O", "4e", 0.1617, 0.0318, 0.2608], ["O", "4e", 0.2563, 0.6892, 0.0491], ["O", "4e", 0.3693, 0.2108, 0.054]], "relaxed_in": "r²SCAN+U (U = 2.3 eV on Co)", "starting_structure": "a calculated one from the Alexandria database"}, "values": {"mean_charges_e": {"Y": 2.24, "Mg": 1.75, "Co": 1.69, "O": -1.32}, "mean_basin_volumes_Å3": {"Y": 11.9, "Mg": 4.3, "Co": 6.5, "O": 12.1}}, "ground_state": {"method": "r²SCAN+U", "program": "our DFT code", "energy_above_hull_meV_per_atom": 16, "magnetic_order": "antiferromagnetic"}, "run_times": {"this_property": ["Our DFT code, r²SCAN+U single point with Bader charges (40 atoms, 96 k-points, spin-polarised): 82 s on 16 vCPUs (AMD EPYC)."]}}